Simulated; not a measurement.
{"formula": "Ru2TiGe", "space_group": "P4/mmm", "property": "orbital make-up of the electronic states", "method": {"name": "r²SCAN, with Löwdin's projections of the states", "program": "our DFT code", "known_error": "In our tests on 61 crystals, our DFT code and VASP agreed within 0.05 eV on a centre and 1 point on a share nine times in ten, but another choice of orbitals often changes a share by 10 to 60% of itself, and typically moves a centre by 0.1 eV, or by 0.3 for an early metal's d and 0.7 for a metal's p."}, "notes": ["Our DFT code projects the states on free atoms' orbitals, made orthogonal by Löwdin's method, and our own script averages over energy, so counts and shares are approximate.", "A shell's centre is the mean energy of the middle 80% of its filled states, over all its element's atoms, and its marks are the means around their 10% and 90% points. Its count includes its share of the bonds, so a formally empty shell has one too.", "Energies are from the Fermi level, and states are counted down to −12 eV, or −17 for Ti 3d, Ge 4s and Ge 4p. A shell may have gaps between its marks, so its centre is a mean and needn't be a level. Weight in a distant band can pull a mark far out, and the centre too.", "Densities of states are of both spins, and are converged to about 5%, except beside narrow peaks and in dips. Those at the Fermi level are averaged over about 0.1 eV, so beside a steep edge they take in its tail.", "The rest of the states lies in shells that aren't named, such as most elements' outer s, or in no orbital, as between the atoms. Most metals' empty p shells aren't projected on, so their neighbours' counts and shares take in part of that weight."], "structure": {"cell": {"a": 4.226, "c": 3.091}, "sites": [["Ru", "2e", 0, 0.5, 0.5], ["Ti", "1a", 0, 0, 0], ["Ge", "1c", 0.5, 0.5, 0]], "relaxed_in": "r²SCAN", "starting_structure": "a calculated one from the Open Quantum Materials Database"}, "values": {"filled_shells": {"Ru 4d": {"electrons_per_atom": 7.5, "centre_eV": -3.24, "lower_mark_eV": -5.5, "upper_mark_eV": -1.4}, "Ti 3d": {"electrons_per_atom": 2.8, "centre_eV": -3.25, "lower_mark_eV": -5.5, "upper_mark_eV": -1.2}, "Ge 4s": {"electrons_per_atom": 1.3, "centre_eV": -10.54, "lower_mark_eV": -11.7, "upper_mark_eV": -7.0}, "Ge 4p": {"electrons_per_atom": 2.8, "centre_eV": -4.96, "lower_mark_eV": -6.9, "upper_mark_eV": -2.3}}, "states_at_the_fermi_level_per_eV_per_atom": 0.043, "mean_states_per_eV_per_atom_in_ranges_from_the_fermi_level": {"−1.5 to 0 eV": 0.42, "−0.3 to 0 eV": 0.021, "0 to 0.3 eV": 0.08, "0 to 1.5 eV": 1.13}, "shares_at_the_fermi_level_percent": {"Ru 4d": 31, "Ti 3d": 30, "Ge 4s": 10, "Ge 4p": 8, "the rest": 21}, "states_at_the_fermi_level_per_eV_per_atom_of_its_element": {"Ru 4d": 0.027, "Ti 3d": 0.051, "Ge 4s": 0.017, "Ge 4p": 0.014}}, "ground_state": {"method": "r²SCAN", "program": "our DFT code", "energy_above_hull_meV_per_atom": 85, "magnetic_order": "none"}, "notes_on_the_results": {"notes": ["Within 1.5 eV of the Fermi level the density of states, per eV and atom and averaged over about 0.1 eV, is highest (2.23) at +1.20 eV. Within 1.5 eV of the Fermi level it is lowest (0.017) at −0.20 eV.", "The remaining notes are on the crystal's structure and ground state.", "The crystal lies 85 meV per atom above another structure of this formula, one from the Materials Project in space group Fm-3m."]}, "run_times": {"this_property": ["Our DFT code, r²SCAN single point with density of states (4 atoms, 891 k-points, 5,376-point k-mesh for the density of states): 19 s on 4 vCPUs (AMD EPYC)."]}}